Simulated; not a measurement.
{"formula": "Li2TaNbO6", "space_group": "R3", "property": "effective masses", "method": {"name": "r²SCAN without spin–orbit coupling or phonons, as the bare bands' conductivity masses, averaged over each edge's carriers at 300 K", "program": "The DFT code and BoltzTraP2 26.3.1", "known_error": "We have no test on bands as narrow as its holes', whose masses depend strongly on the functional, and whose real carriers often hop as small polarons, while in our tests the electrons' masses of 12 semiconductors were 8% off HSE06's."}, "notes": ["A carrier's mass is the harmonic mean over directions.", "The distance to the next band is the least at one k-point, among the states within 0.1 eV of the edge.", "Spin–orbit coupling on its heavy atoms can change the masses markedly.", "Coordinates of k are in the reciprocal axes of the conventional cell.", "The remaining notes are on the crystal's structure and ground state.", "In a wide-gap oxide of Ti, V, Nb, Ta, Mo or W, the gap in r²SCAN is typically 0 to 15% below the measured edge of absorption, by our tests."], "structure": {"cell": {"a": 5.136, "c": 13.84}, "sites": [["Li", "3a", 0, 0, 0], ["Li", "3a", 0, 0, 0.4965], ["Ta", "3a", 0, 0, 0.7152], ["Nb", "3a", 0, 0, 0.2159], ["O", "9b", 0.0456, 0.3437, 0.7814], ["O", "9b", 0.0466, 0.7029, 0.2817]], "relaxed_in": "r²SCAN", "starting_structure": "an ordered model of a disordered alloy, made by putting other elements into a structure from the Materials Project or the Crystallography Open Database and relaxing it with the learned potential PET-OMat"}, "values": {"electron_mass_mₑ": 1.8, "electron_masses_by_direction_mₑ": {"in the ab plane": 2.5, "along c": 1.2}, "electron_density_of_states_mass_mₑ": 6.9, "effective_density_of_conduction_states_at_300_K_per_cm3": 4.6e+20, "conduction_bottom_at": "near k = (0.12, −0.08, 0.19)", "distance_to_the_next_conduction_band_eV": 0.0, "hole_mass_mₑ": 3.2, "hole_masses_by_direction_mₑ": {"in the ab plane": 2.9, "along c": 3.9}, "hole_density_of_states_mass_mₑ": 4.6, "effective_density_of_valence_states_at_300_K_per_cm3": 2.5e+20, "valence_top_at": "near k = (0, 0, 0.5)", "distance_to_the_next_valence_band_eV": 0.0}, "ground_state": {"method": "r²SCAN", "program": "dft", "energy_above_hull_meV_per_atom": 2, "magnetic_order": "none"}, "run_times": {"this_property": ["r²SCAN single point with band energies, 2 runs (10 atoms, 98 k-points): 5 s (bands at 2 k-points) and 9 s (bands at 78 k-points) on 4 vCPUs (AMD EPYC).", "r²SCAN single point with band energies, 4 runs (10 atoms, 98 k-points): from 7 s (bands at 264 k-points) to 11 s (bands at 320 k-points) on 16 vCPUs (AMD EPYC), summing to 36 s.", "BoltzTraP2, band interpolation and Boltzmann transport (10 atoms, 9 bands, 607 irreducible k-points): 11 s on 4 vCPUs (Intel Xeon).", "Together these used 11 vCPU-minutes."]}}